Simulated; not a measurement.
{"formula": "YIr2Ge4", "space_group": "Pnma", "property": "relaxed structure and formation energy", "method": {"name": "r²SCAN", "program": "dft", "known_error": "On alloys and other crystals with few anions or none in our tests, it missed measured formation enthalpies by 0.05 eV per atom and volumes by 1.5% on average. Its competing phases and elements may have used any of our builds. Put on one zero, their energies agreed within 0.13 meV per atom in nine of ten, but about one magnetic run in fifty ended in another state."}, "notes": ["A learned potential took the relaxation's first steps, and DFT finished it. No distortion of lower symmetry was looked for, except any that an order of spins or orbitals brings, so the crystal may be unstable against one.", "The values with spin–orbit coupling rest on a further run, with no atom moved. All the others leave it out.", "The hull is built from a list of measured and predicted phases of these elements, in the same method. Most of those were relaxed by a learned potential and then loosely by DFT, which in a few left the potential's cell as it was.", "In our tests the cohesive energies of 22 transition metals missed by 0.4 eV per atom on average, and a compound carries its elements' errors in proportion.", "The states at the Fermi level are averaged over about 0.1 eV.", "A label such as Ir1 counts that element's sites, in the structure's order.", "The formation energy is relative to hcp Y (ferromagnetic in r²SCAN, unlike the real metal; the moments lower that metal by about 40 meV per Y atom), fcc Ir and diamond Ge.", "Our list of phases has no other structure of this formula, so none was compared."], "structure": {"cell": {"a": 17.137, "b": 4.16, "c": 6.764}, "sites": [["Y", "4c", 0.1422, 0.25, 0.0055], ["Ir", "4c", 0.2118, 0.25, 0.5222], ["Ir", "4c", 0.468, 0.25, 0.7505], ["Ge", "4c", 0.0653, 0.25, 0.4692], ["Ge", "4c", 0.3061, 0.25, 0.2295], ["Ge", "4c", 0.3191, 0.25, 0.809], ["Ge", "4c", 0.465, 0.25, 0.3693]], "relaxed_in": "r²SCAN", "before_relaxation": {"source": "a calculated one from the Alexandria database", "space_group": "Pnma", "cell": {"a": 17.253, "b": 4.209, "c": 6.801}, "sites": [["Y", "4c", 0.1421, 0.25, 0.0037], ["Ir", "4c", 0.2121, 0.25, 0.5221], ["Ir", "4c", 0.4678, 0.25, 0.7495], ["Ge", "4c", 0.0655, 0.25, 0.4689], ["Ge", "4c", 0.3069, 0.25, 0.2279], ["Ge", "4c", 0.3186, 0.25, 0.8068], ["Ge", "4c", 0.4651, 0.25, 0.3677]]}}, "values": {"formation_energy_eV_per_atom": -0.604, "energy_above_hull_meV_per_atom": 10, "cohesive_energy_eV_per_atom": 5.45, "band_gap_eV": 0.0, "states_at_fermi_level_per_eV_per_atom": 0.27, "unenhanced_sommerfeld_coefficient_mJ_per_K2_per_mol_of_atoms": 0.63, "density_g_per_cm3": 10.52, "volume_Å3_per_atom": 17.22, "magnetic_order": "none", "formation_energy_with_spin_orbit_eV_per_atom": -0.597, "band_gap_with_spin_orbit_eV": 0.0, "states_at_fermi_level_with_spin_orbit_per_eV_per_atom": 0.27, "dimensions_of_bonding": 3, "is_polar": false, "nearest_neighbours_Å": {"Ir–Ge": 2.51, "Y–Ge": 2.92}, "neighbours": {"Y": "10 Ge at 2.92 to 3.40 Å and 4 Ir at 3.26 Å [1 more Ge at 3.86 Å]", "Ir1 and Ir2": "7 Ge at 2.51 to 2.67 Å and 2 Y at 3.26 Å", "Ge1": "4 Ir (1 at 2.53, 1 at 2.54 and 2 at 2.62 Å), 5 Ge (1 at 2.86, 2 at 3.07 and 2 at 3.08 Å) and 1 Y at 3.40 Å [1 more Y at 3.86 Å]", "Ge2 and Ge4": "3 Ir at 2.51 to 2.58 Å, 4 Ge at 2.85 to 3.04 Å and 3 Y at 2.92 to 3.19 Å", "Ge3": "4 Ir (1 at 2.58, 2 at 2.59 and 1 at 2.67 Å), 5 Ge (1 at 2.85, 2 at 3.04 and 2 at 3.07 Å) and 3 Y (2 at 3.00 and 1 at 3.31 Å)"}, "lowest_mixture_of_other_formulas": [{"formula": "Y2Ir3Ge5", "space_group": "Ibam", "share_of_atoms": 0.714, "formation_energy_eV_per_atom": -0.78, "structure_is_from": "the Materials Project"}, {"formula": "Ir4Ge5", "space_group": "P-4c2", "share_of_atoms": 0.161, "formation_energy_eV_per_atom": -0.355, "structure_is_from": "the Materials Project"}, {"formula": "Ge", "share_of_atoms": 0.125}], "energy_above_that_mixture_meV_per_atom": 10}, "notes_on_the_results": {"notes": ["The relaxed crystal is itself among the listed phases, one from Alexandria.", "No lower state came from starting with parallel spins."]}, "run_times": {"relaxation_and_ground_state": ["The learned potential PET-MAD, first guess at the structure, which DFT may not use (28 atoms): 19 s on 4 vCPUs (AMD EPYC).", "r²SCAN single point (28 atoms, 24 k-points, spin-polarised): 82 s on 4 vCPUs (Intel Xeon).", "r²SCAN single point, 4 runs (28 atoms): from 16 s (80 k-points, light settings) to 45 s (180 k-points) on 16 vCPUs (Intel Xeon), summing to 2.0 min.", "r²SCAN relaxation (28 atoms, 100 k-points, 6 steps): 54 s on 16 vCPUs (Intel Xeon).", "r²SCAN single point with band energies (28 atoms, 100 k-points, bands at 112 k-points): 85 s on 16 vCPUs (Intel Xeon).", "r²SCAN single point with density of states (28 atoms, 64 k-points, 512-point k-mesh for the density of states): 56 s on 16 vCPUs (Intel Xeon).", "r²SCAN+SOC single point with density of states (28 atoms, 64 k-points, 512-point k-mesh for the density of states): 3.6 min on 16 vCPUs (Intel Xeon).", "Together these used 2.5 vCPU-hours."]}}